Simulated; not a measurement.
{"material": "amorphous Hf₆₇Lu₁₈Ta₉La₆ oxide", "nominal_atomic_percent": {"Hf": 22.91, "La": 2.05, "Lu": 6.15, "O": 65.81, "Ta": 3.08}, "how_its_cells_were_made": "The learned potential PET-MAD-S 1.6 cooled 6 melts of about 100 atoms (starting temperature 4100 to 4500 K) at 91 to 290 K/ps, with its pressure corrected to DFT's, to 45% of their starting temperature, and then to 300 K in a few ps. VASP, in r²SCAN+rVV10 without spin, then relaxed each glass's atoms and volume at 0 K. Springs kept the hot anions from pairing. So fast a quench leaves more disorder than a real glass has, and the composition may really crystallise or unmix.", "cell": "Number 4 of 6. One cell's values scatter about the glass's.", "atoms_in_the_cell": {"Hf": 23, "La": 3, "Lu": 6, "O": 67, "Ta": 3}, "structure": {"method": "A learned potential's quench, last relaxed in r²SCAN+rVV10 by our DFT code.", "cubic_cell_side_angstrom": 10.965, "positions_angstrom": {"Hf": [[9.65, 0.27, 10.87], [7.86, 7.93, 10.71], [6.23, 3.02, 3.63], [0.12, 7.86, 5.89], [5.32, 5.91, 1.17], [9.75, 5.52, 10.24], [4.51, 5.13, 8.97], [1.94, 5.26, 0.45], [9.06, 9.84, 7.63], [2.69, 10.42, 5.36], [4.02, 8.42, 9.97], [2.91, 7.69, 3.35], [4.02, 7.68, 6.78], [1.36, 4.86, 7.97], [7.23, 6.89, 7.43], [0.35, 10.59, 3.16], [2.2, 10.68, 0.35], [9.21, 4.77, 4.91], [4.58, 10.93, 2.54], [6.26, 10.54, 10.42], [6.2, 3.16, 6.93], [4.17, 1.03, 8.4], [5.91, 10.51, 5.55]], "La": [[6.75, 2.72, 0.1], [10.18, 7.07, 2.45], [6.58, 7.1, 3.92]], "Lu": [[7.74, 10.23, 2.75], [0.77, 8.15, 9.11], [3.46, 4.76, 5.29], [8.72, 1.34, 5.19], [0.87, 2.71, 5.33], [0.84, 0.55, 8.13]], "O": [[8.8, 5.14, 3.02], [2.64, 4.41, 9.54], [7.85, 5.95, 5.75], [5.8, 9.56, 3.65], [5.74, 4.72, 10.51], [2.8, 8.27, 8.3], [4.54, 7.4, 2.31], [6.29, 0.19, 1.43], [0.31, 10.43, 1.14], [4.25, 9.66, 6.36], [10.24, 4.55, 8.51], [1.57, 3.29, 0.99], [2.07, 8.8, 10.67], [10.37, 3.18, 3.68], [4.07, 6.71, 4.82], [7.2, 6.65, 1.15], [7.68, 9.22, 8.96], [9.78, 0.89, 7.14], [9.14, 8.0, 6.9], [3.34, 5.67, 7.29], [9.5, 0.19, 3.58], [2.6, 0.95, 1.98], [10.45, 10.04, 9.39], [7.87, 0.82, 10.12], [7.87, 10.46, 6.1], [6.14, 5.09, 7.54], [5.18, 7.19, 8.5], [4.8, 10.11, 8.98], [9.84, 7.42, 0.04], [1.12, 0.64, 4.68], [7.57, 3.26, 5.19], [6.8, 0.96, 4.17], [8.75, 3.98, 0.08], [2.39, 0.68, 9.64], [6.12, 8.04, 6.18], [2.46, 3.33, 3.87], [8.36, 8.29, 3.26], [0.81, 6.08, 9.89], [7.78, 2.84, 2.31], [8.4, 9.73, 0.68], [2.64, 0.71, 6.97], [5.19, 1.32, 10.14], [3.76, 6.46, 10.68], [4.06, 10.08, 0.68], [2.74, 9.68, 3.2], [2.22, 8.29, 5.46], [5.02, 3.38, 5.27], [1.5, 4.57, 5.97], [4.59, 3.11, 8.2], [0.87, 2.72, 7.62], [7.87, 2.86, 8.13], [10.75, 5.02, 1.11], [5.9, 8.52, 10.83], [8.15, 6.45, 9.27], [9.85, 3.2, 6.13], [0.21, 8.8, 3.89], [4.83, 2.16, 2.32], [0.26, 9.58, 7.05], [5.7, 1.09, 6.97], [5.84, 4.87, 2.88], [9.95, 1.78, 1.25], [0.68, 6.74, 7.41], [10.52, 6.27, 4.78], [3.68, 4.53, 1.48], [4.18, 0.47, 4.52], [10.39, 1.72, 9.56], [1.77, 6.61, 2.14]], "Ta": [[9.58, 3.5, 1.9], [9.74, 2.72, 8.09], [2.96, 2.87, 2.16]]}}, "density": {"method": "The volume that VASP's r²SCAN+rVV10 gave after the learned potential's quench.", "known_error": "It was 4% from the measured density (root mean square) in 45 oxide glasses and dense films.", "g_per_cm3": 9.05}, "thermal_conductivity": {"method": "Calculated by the harmonic theory of Allen and Feldman, in r²SCAN+rVV10 without spin, by our plane-wave PAW DFT code. That relaxed the cell's atoms again at its volume, to 0.003 eV/Å, and found its force constants by perturbation theory, at 500 eV and Γ. They were interpolated to 4×4×4 wavevectors, with the long-ranged forces of the Born charges. A mode's diffusivity sums its couplings to the others by the heat flux, and we gave that sum's delta function a Gaussian's standard deviation of 1.1 meV, which is four spacings of the lower half of the modes. The modes have Bose–Einstein statistics, and the structure is frozen at every temperature. Anharmonicity, the long free paths of sound waves, any electrons' heat and a film's interfaces are left out.", "known_error": "It usually reads low, and it failed its check on films. For about 55 bulk oxide glasses at room temperature, it gave a median 0.8 of the measured value, and 0.65 to 1.1 for eight in ten. About a quarter of those were measured as diffusivities, which we multiplied by our own heat capacities. For 19 oxide and nitride films the median was 0.8 too, but that range was 0.5 to 1.6, and it predicted the changes between one laboratory's films no better than assuming none. In–Zn and In–Ga–Zn oxides read 0.45 to 0.75, and no oxide of Hf or Zr could be checked. Other temperatures are nearly unchecked, and the cold values can be much lower still, as Si₃N₄'s was at 100 K.", "at_300_k_w_per_m_k": 0.797, "along_x_y_and_z_at_300_k_w_per_m_k": [0.804, 0.795, 0.791], "by_temperature_w_per_m_k": {"100 K": 0.406, "150 K": 0.552, "200 K": 0.662, "250 K": 0.741, "300 K": 0.797, "400 K": 0.866, "500 K": 0.904, "600 K": 0.927}}, "dielectric_response": {"method": "Perturbation theory in r²SCAN+rVV10 by our DFT code, on a shifted 2×2×2 mesh, with the ions' part from the harmonic modes at Γ. One soft mode can dominate that part in a cell.", "known_error": "These weren't themselves checked against measurements. In 356 oxide cells both constants were a median 2% above those of a method in VASP, whose static constant erred by about 25% against measured oxides. That one was 1.6 to 1.8 times too high for five of nine films with much La or Zr, and only 0.4 to 0.6 of the four highest measured constants, those of Nb₂O₅, SrTa₂O₆, LaLuO₃ and a bismuth borate.", "electronic_dielectric_constant": 4.29, "static_dielectric_constant": 18.3, "mean_born_charges_e": {"Hf": 4.98, "La": 4.2, "Lu": 3.7, "O": -2.49, "Ta": 5.85}}, "notes_on_the_results": {"remarks": ["1 of the 6 melts showed Bragg peaks at first, and ended amorphous only when cooled again, faster."]}, "run_times": ["r²SCAN+rVV10 relaxation, perturbation theory with a field and Allen–Feldman sums in our DFT code (102 atoms): 818 s on 16 vCPUs (AMD EPYC)."]}